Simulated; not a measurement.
{"formula": "Zr3Zn4Al2", "space_group": "C2/m", "property": "plasma frequency and Fermi velocity", "method": {"name": "r²SCAN", "program": "The DFT code and BoltzTraP2 26.3.1", "known_error": "In our tests on 28 metals, its plasma frequencies missed the measured ones by 13% in the median and were mostly too high, most of all in the magnets Fe and FeSn, at 1.7 and 2.6 times the measured."}, "notes": ["BoltzTraP2 interpolated the bands from 988 irreducible k-points. The sums over the Fermi surface are at 300 K, without spin–orbit coupling. The plasma frequency is Drude's, unscreened. All electrons are taken to have one mean free path λ, which isn't calculated. Correlations that make electrons heavier are left out."], "structure": {"cell": {"a": 9.88, "b": 4.302, "c": 8.132, "beta": 115.59}, "sites": [["Zr", "2a", 0, 0, 0], ["Zr", "4i", 0.3345, 0, 0.3317], ["Zn", "4i", 0.0586, 0, 0.3939], ["Zn", "4i", 0.2803, 0, 0.9494], ["Al", "4i", 0.388, 0, 0.7222]], "relaxed_in": "r²SCAN", "starting_structure": "a calculated one from the Alexandria database"}, "values": {"plasma_frequency_eV": 3.55, "rms_fermi_velocity_1e5_m_per_s": 4.43, "resistivity_times_mean_free_path_1e-16_ohm_m2": 18.4, "lowest_plasma_frequency_eV": 2.78, "highest_plasma_frequency_eV": 4.62, "resistivity_times_mean_free_path_along_best_axis_1e-16_ohm_m2": 12.3, "resistivity_times_mean_free_path_along_worst_axis_1e-16_ohm_m2": 26.3}, "ground_state": {"method": "r²SCAN", "program": "dft", "energy_above_hull_meV_per_atom": 12, "magnetic_order": "none"}, "notes_on_the_results": {"notes": ["The plasma frequency is 4.62 eV along [101], 2.97 at 11° from [10−1] and 2.78 along b, with a root mean square of 3.55. On their own k-mesh, these sums have 0.43 states per eV and atom at the Fermi level.", "The resistivity times λ is 12.3 × 10⁻¹⁶ Ω m² along [101], 22.9 at 12° from [10−1] and 26.3 along b, with a harmonic mean of 18.4."]}, "run_times": {"this_property": ["r²SCAN single point with band energies, 5 runs (9 atoms, 288 k-points): from 6 s (bands at 134 k-points) to 15 s (bands at 988 k-points) on 16 vCPUs (AMD EPYC), summing to 57 s.", "BoltzTraP2, band interpolation and Boltzmann transport, 3 runs (9 atoms, 5 bands): from 4 s (134 irreducible k-points) to 9 s (988 irreducible k-points) on 4 vCPUs (AMD EPYC), summing to 19 s.", "Together these used 16 vCPU-minutes."]}}